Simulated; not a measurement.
{"formula": "Ca2OsO6", "space_group": "P4_2/mnm", "property": "electric field gradients and quadrupole couplings", "method": {"name": "r²SCAN", "program": "dft", "known_error": "These runs use's own PAW data, which differ from the ground state's."}, "notes": ["The gradients are for atoms at rest. Vzz is the tensor's principal value of largest size. A coupling is the size of eQVzz/h, for the isotope's tabulated quadrupole moment Q (Stone, IAEA, INDC(NDS)-0833, 2021). A site's number counts its element's sites in the structure's order.", "Spin–orbit coupling is left out, which can move the gradients at and beside Os. In our tests it moved some heavy elements' by next to nothing, and Bi's in Bi₂Se₃ by over half.", "We haven't compared a gradient at Os with measurement, so the known error doesn't cover it.", "The remaining notes are on the crystal's structure and ground state.", "The gap in r²SCAN is typically 20 to 30% too narrow, by our tests."], "values": {"sites": {"Ca": {"Vzz_1e21_V_per_m2": -1.77, "asymmetry": 0.62, "isotope": "43Ca", "quadrupole_coupling_size_MHz": 1.75, "highest_NQR_line_MHz": 0.36}, "Os": {"Vzz_1e21_V_per_m2": -5.34, "asymmetry": 0.5, "Vzz_axis": "at right angles to c (towards a neighbouring O)", "isotope": "189Os", "quadrupole_coupling_size_MHz": 111, "highest_NQR_line_MHz": 57.8}, "O1": {"Vzz_1e21_V_per_m2": 2.67, "asymmetry": 0.65, "isotope": "17O", "quadrupole_coupling_size_MHz": 1.66, "highest_NQR_line_MHz": 0.464}, "O2": {"Vzz_1e21_V_per_m2": 2.72, "asymmetry": 0.61, "isotope": "17O", "quadrupole_coupling_size_MHz": 1.68, "highest_NQR_line_MHz": 0.475}}}, "structure": {"cell": {"a": 5, "c": 9.883}, "sites": [["Ca", "4e", 0, 0, 0.3319], ["Os", "2a", 0, 0, 0], ["O", "4f", 0.2605, 0.2605, 0], ["O", "8j", 0.3194, 0.3194, 0.3649]], "relaxed_in": "r²SCAN", "starting_structure": "a calculated one from the Open Quantum Materials Database"}, "ground_state": {"method": "r²SCAN", "program": "dft", "energy_above_hull_meV_per_atom": 0, "magnetic_order": "none"}, "notes_on_the_results": {"notes": ["By Löwdin's projections in the DFT code, Os's d orbitals hold 5.33 electrons, and dxy + dx²−y² − (dxz + dyz)/2 − dz² is −0.04, with z along the axis of Vzz. These counts move charge from anions to cations, so they compare only between sites with like neighbours, and to about 0.03 electron. A positive imbalance makes Vzz more positive, but uneven p orbitals, which aren't counted, often outweigh it."]}, "run_times": {"this_property": ["r²SCAN single point with electric field gradients (18 atoms, 192 k-points): 16 s on 4 vCPUs (Intel Xeon).", "r²SCAN single point (18 atoms, 192 k-points): 33 s on 4 vCPUs (Intel Xeon).", "Together these used 3.3 vCPU-minutes."]}}